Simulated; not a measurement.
{"formula": "KCu2AsS3", "space_group": "P-1", "property": "relaxed structure and formation energy", "method": {"name": "r²SCAN", "program": "dft", "known_error": "On compounds other than oxides and halides in our tests, it missed measured formation enthalpies by 0.06 eV per atom and volumes by 1.6% on average. Its competing phases and elements may have used any of our builds. Put on one zero, their energies agreed within 0.13 meV per atom in nine of ten, but about one magnetic run in fifty ended in another state."}, "notes": ["A learned potential took the relaxation's first steps, and DFT finished it. No distortion of lower symmetry was looked for, except any that an order of spins or orbitals brings, so the crystal may be unstable against one.", "The hull is built from a list of measured and predicted phases of these elements, in the same method. Most of those were relaxed by a learned potential and then loosely by DFT, which in a few left the potential's cell as it was.", "In our tests the cohesive energies of 22 transition metals missed by 0.4 eV per atom on average, and a compound carries its elements' errors in proportion.", "A label such as K1 counts that element's sites, in the structure's order.", "Our list of phases has no other structure of this formula, so none was compared.", "r²SCAN puts Cu's and Ag's filled d levels too high, so such a compound's gap is typically 0.6 to 1.1 eV too narrow, and can close."], "values": {"formation_energy_eV_per_atom": -0.569, "energy_above_hull_meV_per_atom": 12, "cohesive_energy_eV_per_atom": 3.48, "band_gap_eV": 1.39, "gap_is_direct": false, "least_direct_gap_eV": 1.42, "density_g_per_cm3": 3.88, "volume_Å3_per_atom": 20.61, "magnetic_order": "none", "dimensions_of_bonding": 3, "is_polar": false, "nearest_neighbours_Å": {"Cu–S": 2.26, "As–S": 2.28, "K–S": 3.13}, "neighbours": {"K1": "8 S (6 at 3.13 to 3.38 and 2 at 3.84 to 3.91 Å), 5 Cu at 3.45 to 3.93 Å and 1 K at 3.85 Å", "K2": "7 S at 3.15 to 3.58 Å and 2 Cu at 3.56 and 3.62 Å [1 more S at 4.06 Å]", "Cu1 and Cu4": "3 S at 2.26 to 2.30 Å and 1 As at 2.49 to 2.62 Å [CuS₃As, with angles of 89 to 127°]", "Cu2": "4 S at 2.30 to 2.41 Å [CuS₄ tetrahedron, angles 102 to 116°]", "Cu3": "4 S (2 at 2.32, 1 at 2.34 and 1 at 2.35 Å) and 1 Cu at 2.72 Å [CuS₄ tetrahedron, angles 105 to 114°]", "As1 and As2": "3 S at 2.28 to 2.34 Å and 1 Cu at 2.49 to 2.62 Å", "S1 and S5": "2 Cu at 2.28 to 2.32 Å, 1 As at 2.30 Å and 3 K at 3.23 to 3.32 Å", "S2": "2 Cu at 2.27 and 2.32 Å, 1 As at 2.28 Å and 3 K (1 at 3.18, 1 at 3.24 and 1 at 3.91 Å)", "S3 and S6": "3 Cu at 2.26 to 2.41 Å, 1 As at 2.29 to 2.30 Å and 1 K at 3.13 to 3.15 Å", "S4": "2 Cu at 2.30 and 2.31 Å, 1 As at 2.34 Å and 4 K at 3.25 to 3.84 Å"}, "shortest_distances_of_other_pairs_Å": {"K–As": 3.94}, "lowest_mixture_of_other_formulas": [{"formula": "Cu9As4S12", "space_group": "R3", "share_of_atoms": 0.325, "formation_energy_eV_per_atom": -0.323, "structure_is_by_analogy": true}, {"formula": "KCu2S2", "space_group": "I4/mmm", "share_of_atoms": 0.299, "formation_energy_eV_per_atom": -0.7, "structure_is_from": "the Materials Project"}, {"formula": "K4As2S5", "space_group": "P2_1/c", "share_of_atoms": 0.229, "formation_energy_eV_per_atom": -1.014, "structure_is_by_analogy": true}, {"formula": "CuAsS", "space_group": "Pnma", "share_of_atoms": 0.148, "formation_energy_eV_per_atom": -0.239, "structure_is_from": "the Materials Project"}], "energy_above_that_mixture_meV_per_atom": 12}, "structure": {"cell": {"a": 6.296, "b": 8.884, "c": 10.322, "alpha": 90.68, "beta": 91.28, "gamma": 90.52}, "sites": [["K", "2i", 0.2059, 0.4331, 0.127], ["K", "2i", 0.2897, 0.5638, 0.6297], ["Cu", "2i", -0.0027, 0.0951, 0.3329], ["Cu", "2i", 0.0709, 0.8473, 0.0436], ["Cu", "2i", 0.4359, 0.1393, 0.5382], ["Cu", "2i", 0.4834, 0.2449, 0.8542], ["As", "2i", 0.0322, 0.8173, 0.348], ["As", "2i", 0.4851, 0.9502, 0.8549], ["S", "2i", 0.1338, 0.3017, 0.8264], ["S", "2i", 0.1359, 0.2703, 0.4738], ["S", "2i", 0.1526, 0.0826, 0.1382], ["S", "2i", 0.3519, 0.7293, 0.9458], ["S", "2i", 0.3534, 0.6978, 0.3355], ["S", "2i", 0.3648, 0.9144, 0.646]], "relaxed_in": "r²SCAN", "before_relaxation": {"source": "a calculated one from the Materials Project", "space_group": "P-1", "cell": {"a": 6.339, "b": 8.973, "c": 10.354, "alpha": 90.71, "beta": 91.33, "gamma": 90.65}, "sites": [["K", "2i", 0.2021, 0.4302, 0.1292], ["K", "2i", 0.2944, 0.5669, 0.6315], ["Cu", "2i", 0.0009, 0.0974, 0.3349], ["Cu", "2i", 0.0721, 0.8471, 0.0447], ["Cu", "2i", 0.4328, 0.1431, 0.5388], ["Cu", "2i", 0.4851, 0.2483, 0.8557], ["As", "2i", 0.0321, 0.8151, 0.3469], ["As", "2i", 0.482, 0.9518, 0.8552], ["S", "2i", 0.1351, 0.3041, 0.829], ["S", "2i", 0.1365, 0.2753, 0.4738], ["S", "2i", 0.1537, 0.0802, 0.1394], ["S", "2i", 0.3495, 0.7292, 0.9441], ["S", "2i", 0.3543, 0.6946, 0.3348], ["S", "2i", 0.3611, 0.9179, 0.6435]]}}, "notes_on_the_results": {"notes": ["Through its 3 S, Cu1 shares corners with 5 Cu (Cu–S–Cu 98 to 128°) and 3 As. Through their 4 S, Cu2 and Cu3 each share an edge with 1 Cu, and corners with 4 Cu (Cu–S–Cu 84 to 128°) and 4 As. Through its 3 S, Cu4 shares corners with 3 Cu (Cu–S–Cu 84 to 110°) and 3 As. Through its 3 S, As1 shares corners with 6 Cu. Through its 3 S, As2 shares corners with 8 Cu. That count leaves out K.", "The formation energy is relative to bcc K, fcc Cu, black As (not its usual form) and orthorhombic S₈.", "The relaxed crystal is itself among the listed phases, one from the Materials Project, and the Materials Project or the COD lists a sample in its space group.", "No moments survive from a start with parallel spins.", "The band gap is indirect, from Γ to a point near k = (0.14, 0.35, −0.04). At their nearest, the two edges' k-points lie 0.28 Å⁻¹ apart. The least direct gap lies at Γ. Here k is in the reciprocal axes of the conventional cell."]}, "run_times": {"relaxation_and_ground_state": ["The learned potential PET-MAD, first guess at the structure, which DFT may not use (28 atoms): 14 s on 4 vCPUs (AMD EPYC).", "r²SCAN single point, 2 runs (28 atoms): 15 s (18 k-points, spin-polarised) and 24 s (72 k-points) on 16 vCPUs (AMD EPYC).", "r²SCAN relaxation (28 atoms, 18 k-points, 7 steps): 20 s on 16 vCPUs (AMD EPYC).", "r²SCAN single point with band energies, 2 runs (28 atoms, 18 k-points): 24 s (bands at 45 k-points) and 38 s (bands at 95 k-points) on 16 vCPUs (AMD EPYC).", "Together these used 33 vCPU-minutes."]}}